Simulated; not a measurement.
{"formula": "BaSr6Ca2", "space_group": "C2/m", "property": "relaxed structure and formation energy", "method": {"name": "r²SCAN", "program": "dft", "known_error": "On alloys and other crystals with few anions or none in our tests, it missed measured formation enthalpies by 0.05 eV per atom and volumes by 1.5% on average. Its competing phases and elements may have used any of our builds. Put on one zero, their energies agreed within 0.13 meV per atom in nine of ten, but about one magnetic run in fifty ended in another state."}, "notes": ["A learned potential took the relaxation's first steps, and DFT finished it. No distortion of lower symmetry was looked for, except any that an order of spins or orbitals brings, so the crystal may be unstable against one.", "The hull is built from a list of measured and predicted phases of these elements, in the same method. Most of those were relaxed by a learned potential and then loosely by DFT, which in a few left the potential's cell as it was.", "The states at the Fermi level are averaged over about 0.1 eV.", "A label such as Sr1 counts that element's sites, in the structure's order.", "The formation energy is relative to bcc Ba, fcc Sr (ferromagnetic in r²SCAN, unlike the real metal; the moments lower that metal by about 8 meV per Sr atom) and fcc Ca.", "Our list of phases has no other structure of this formula, so none was compared."], "caution": "Some of these results are doubtful; see the notes after them.", "values": {"formation_energy_eV_per_atom": 0.016, "energy_above_hull_meV_per_atom": 27, "cohesive_energy_eV_per_atom": 1.87, "band_gap_eV": 0.0, "states_at_fermi_level_per_eV_per_atom": 0.85, "unenhanced_sommerfeld_coefficient_mJ_per_K2_per_mol_of_atoms": 2.0, "density_g_per_cm3": 2.51, "volume_Å3_per_atom": 54.63, "magnetic_order": "ferromagnetic", "kind_of_order_is_decided_in_this_method": false, "net_moment_μB_per_formula_unit": 0.73, "dimensions_of_bonding": 3, "is_polar": false, "nearest_neighbours_Å": {"Ca–Ca": 4.15, "Sr–Sr": 4.18, "Sr–Ca": 4.2, "Ba–Sr": 4.23}, "neighbours": {"Ba": "10 Sr (4 at 4.23, 2 at 4.27 and 4 at 4.32 Å) and 2 Ca at 4.33 Å [cuboctahedron]", "Sr1": "7 Sr at 4.18 to 4.34 Å, 3 Ba (2 at 4.23 and 1 at 4.27 Å) and 2 Ca at 4.30 Å [cuboctahedron]", "Sr2": "4 Ca (2 at 4.20, 1 at 4.25 and 1 at 4.28 Å), 7 Sr at 4.20 to 4.34 Å and 1 Ba at 4.32 Å [cuboctahedron]", "Ca": "1 Ca at 4.15 Å, 10 Sr at 4.20 to 4.30 Å and 1 Ba at 4.33 Å [cuboctahedron]"}, "lowest_mixture_of_other_formulas": [{"formula": "Sr2Ca", "space_group": "P-3m1", "share_of_atoms": 0.667, "formation_energy_eV_per_atom": -0.01, "structure_is_from": "our own calculations"}, {"formula": "BaSr", "space_group": "C2/m", "share_of_atoms": 0.208, "formation_energy_eV_per_atom": -0.016, "structure_is_by_analogy": true}, {"formula": "BaSr17", "space_group": "C2/m", "share_of_atoms": 0.125, "formation_energy_eV_per_atom": -0.006, "structure_is_by_analogy": true}], "energy_above_that_mixture_meV_per_atom": 27}, "structure": {"cell": {"a": 7.347, "b": 12.728, "c": 10.516, "beta": 90.19}, "sites": [["Ba", "2a", 0, 0, 0], ["Sr", "4g", 0, 0.3356, 0], ["Sr", "8j", 0.1691, 0.1659, 0.662], ["Ca", "4i", 0.3374, 0, 0.338]], "relaxed_in": "r²SCAN", "before_relaxation": {"source": "a calculated one from the Alexandria database", "space_group": "C2/m", "cell": {"a": 7.3, "b": 12.604, "c": 10.296, "beta": 90.36}, "sites": [["Ba", "2a", 0, 0, 0], ["Sr", "4g", 0, 0.3359, 0], ["Sr", "8j", 0.1697, 0.1661, 0.6627], ["Ca", "4i", 0.3392, 0, 0.3381]]}}, "notes_on_the_results": {"notes": ["The relaxed crystal is itself among the listed phases, one from Alexandria.", "The magnetic order is undecided, since no order with opposed spins was tried. DFT often gives a metal weak moments that the real one lacks, so this one's may not be real."]}, "run_times": {"relaxation_and_ground_state": ["The learned potential PET-MAD, first guess at the structure, which DFT may not use (9 atoms): 14 s on 4 vCPUs (AMD EPYC).", "r²SCAN single point, 2 runs (9 atoms): 12 s (75 k-points, light settings) and 39 s (18 k-points, spin-polarised) on 4 vCPUs (AMD EPYC).", "r²SCAN single point, 2 runs (9 atoms, 75 k-points, spin-polarised, light settings): 16 to 23 s each on 16 vCPUs (AMD EPYC).", "r²SCAN relaxation, 5 runs (9 atoms): from 14 s (180 k-points, 3 steps) to 2.0 min (180 k-points, spin-polarised, 2 steps) on 16 vCPUs (AMD EPYC), summing to 5.9 min.", "r²SCAN single point with band energies, 2 runs (9 atoms, 180 k-points, bands at 145 k-points, spin-polarised): 89 s to 2.3 min each on 16 vCPUs (AMD EPYC).", "Together these used 2.8 vCPU-hours."]}}